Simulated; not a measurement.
{"formula": "Cs3RbRu2O8", "space_group": "P-3m1", "property": "lattice thermal conductivity", "of": {"temperature_K": 300}, "method": {"name": "harmonic phonons by finite displacements in r²SCAN", "program": "Our DFT code for the forces and phonopy 4.13 for the interpolation, with our own scripts for the force constants and sums", "known_error": "In our tests of r²SCAN, 11 of 136 crystals with a measured structure had an imaginary mode, and in 7 crystals whose lowest mode was at 20i to 73i cm⁻¹, VASP's lay within 9 cm⁻¹ of it."}, "notes": ["Its magnetic state has less symmetry than its space group, as has any distortion that comes with it, which can split modes, and where it makes two kinds of one named point, the softer is listed.", "The remaining notes are on the crystal's structure and ground state.", "r²SCAN can choose the wrong magnetic order, or give one to a crystal that really has none."], "caution": "Some of these results are doubtful; see the notes after them.", "structure": {"cell": {"a": 6.5, "c": 8.474}, "sites": [["Cs", "1a", 0, 0, 0], ["Cs", "2d", "1/3", "2/3", 0.3394], ["Rb", "1b", 0, 0, 0.5], ["Ru", "2d", "1/3", "2/3", 0.793], ["O", "2d", "1/3", "2/3", 0.9991], ["O", "6i", 0.1874, 0.8126, 0.712]], "relaxed_in": "r²SCAN", "starting_structure": "a calculated one from the Alexandria database"}, "values": {"conductivity_W_per_m_K": null}, "ground_state": {"method": "r²SCAN", "program": "our DFT code", "energy_above_hull_meV_per_atom": 3, "magnetic_order": "antiferromagnetic"}, "notes_on_the_results": {"notes": ["No conductivity was calculated, since the Boltzmann equation needs every phonon to be real.", "There are imaginary modes at 2 of the 6 wavevectors that were calculated. The lowest calculated mode is 21i cm⁻¹ at A. It has 60% of its kinetic energy on Cs and 37% on O, and moves the atoms mostly perpendicular to c. So the crystal would probably distort at 0 K, unless zero-point motion prevents it. Heat can make such a structure stable, which harmonic phonons can't show.", "The remaining notes are on the crystal's structure and ground state.", "Without a U, the gap in r²SCAN of a compound with moments on an open d shell can be several times too narrow.", "The ground state leaves out spin–orbit coupling, which is strong on Ru, and can change or remove the moments, and with them the order and any gap."]}, "run_times": {"this_property": ["Our DFT code, r²SCAN single point, 117 runs (spin-polarised): from 46 s (28 atoms, 64 k-points) to 4.8 min (56 atoms, 32 k-points) on 16 vCPUs, summing to 4.9 h.", "Our DFT code, PBEsol+U single point, 2 runs (28 atoms, 24 k-points, spin-polarised): 21 to 29 s each on 4 vCPUs (Intel Xeon).", "Our DFT code, PBEsol+U single point (28 atoms, 72 k-points, spin-polarised): 29 s on 16 vCPUs (Intel Xeon).", "Our DFT code, PBEsol+U search for the lowest filling of the orbitals (28 atoms, 9 k-points, spin-polarised, light settings): 13 s on 4 vCPUs (Intel Xeon).", "Our DFT code, PBEsol+U relaxation (28 atoms, 24 k-points, spin-polarised, 5 steps): 24 s on 16 vCPUs (Intel Xeon).", "Our DFT code, PBEsol+U single point with band energies, 2 runs (28 atoms, 72 k-points, spin-polarised): 51 s (bands at 46 k-points) and 56 s (bands at 36 k-points) on 16 vCPUs (Intel Xeon).", "Our DFT code, PBEsol+U DFPT permittivity and Born charges with their ground state (28 atoms, 45 k-points, further k-points of its own for the field's response, spin-polarised): 2.0 min on 16 vCPUs (Intel Xeon).", "phonopy, phonon spectrum and thermal properties from given force constants (14 atoms): 5 s on 4 vCPUs (AMD EPYC).", "phonopy, phonon density of states from given force constants (14 atoms): 3 s on 4 vCPUs (AMD EPYC).", "Together these used 79 vCPU-hours."]}}